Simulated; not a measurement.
{"formula": "C19H14N2", "space_group": "P-1", "property": "refractive index and optical absorption", "method": {"name": "r²SCAN+rVV10 by independent particles, moved to HSE06's gap, without excitons, local fields, phonons or spin–orbit coupling", "program": "dft", "known_error": "In our tests on three crystals of molecules or rare-gas atoms the refractive index was 6 to 9% too high, partly because their relaxed cells are denser than the measured ones."}, "notes": ["Local fields, which are strong in a molecule or a molecular ion, would lower the index most along its bonds, and can halve the birefringence.", "The onsets rest on HSE06's gap, which is too narrow in such crystals, and leave out excitons, which lower a real edge and so take back much of that error, or reverse it. In our two tests, that gap lay 0.3 and 0.4 eV above the measured edge of absorption.", "Coordinates of k are in the reciprocal axes of the conventional cell.", "The remaining notes are on the crystal's structure and ground state.", "In a crystal of molecules, the gap in r²SCAN+rVV10 was typically 35 to 45% narrower than by G₀W₀ in our tests."], "structure": {"cell": {"a": 7.908, "b": 9.691, "c": 9.774, "alpha": 63.08, "beta": 84.7, "gamma": 86.44}, "sites": [["C", "2i", 0.0127, 0.3007, 0.2187], ["C", "2i", 0.0595, 0.8099, 0.1694], ["C", "2i", 0.0612, 0.7458, 0.3295], ["C", "2i", 0.0778, 0.1576, 0.3212], ["C", "2i", 0.0832, 0.2034, 0.8953], ["C", "2i", 0.082, 0.329, 0.5763], ["C", "2i", 0.1133, 0.4303, 0.1591], ["C", "2i", 0.2095, 0.7531, 0.3976], ["C", "2i", 0.2239, 0.3415, 0.6424], ["C", "2i", 0.2262, 0.2801, 0.8024], ["C", "2i", 0.2418, 0.1467, 0.3668], ["C", "2i", 0.2795, 0.4202, 0.2016], ["C", "2i", 0.3414, 0.2771, 0.3087], ["C", "2i", 0.3584, 0.93, 0.7868], ["C", "2i", 0.3774, 0.2951, 0.8715], ["C", "2i", 0.3849, 0.5597, 0.1316], ["C", "2i", 0.4247, 0.8045, 0.931], ["C", "2i", 0.4304, 0.1765, 0.0089], ["C", "2i", 0.4727, 0.429, 0.8], ["H", "2i", 0.0008, 0.0554, 0.3657], ["H", "2i", 0.0645, 0.5416, 0.0787], ["H", "2i", 0.0818, 0.1585, 1.0191], ["H", "2i", 0.0805, 0.3763, 0.4527], ["H", "2i", 0.1153, 0.6887, 0.8173], ["H", "2i", 0.1711, 0.8662, 0.0972], ["H", "2i", 0.2359, 0.9753, 0.813], ["H", "2i", 0.2934, 0.0357, 0.4462], ["H", "2i", 0.3359, 0.3963, 0.5693], ["H", "2i", 0.3357, 0.8832, 0.7076], ["H", "2i", 0.3618, 0.0694, 0.0685], ["H", "2i", 0.4452, 0.0261, 0.7291], ["H", "2i", 0.4347, 0.5237, 0.6936], ["H", "2i", 0.4683, 0.2661, 0.3459], ["N", "2i", 0.3308, 0.7569, 0.4537], ["N", "2i", 0.3355, 0.6749, -0.0006]], "relaxed_in": "r²SCAN+rVV10", "starting_structure": "a measured one from the Crystallography Open Database"}, "values": {"refractive_index_at_long_wavelengths": 1.88, "electronic_permittivity": 3.54, "refractive_index_at_589_nm": 1.96, "refractive_index_at_589_nm_by_polarisation": {"at 43° from b": 1.6, "at 56° from c": 2.0, "at 26° from a": 2.24}, "birefringence_at_long_wavelengths": 0.546, "birefringence_at_589_nm": 0.648, "abbe_number": 13, "onset_of_direct_absorption_at_1_per_μm_eV": 3.48, "onset_above_band_gap_eV": 0.07, "onset_of_direct_absorption_at_10_per_μm_eV": 3.83, "direct_absorption_at_589_nm_per_μm": 0, "efficiency_of_an_ideal_solar_cell_0.5_μm_thick_by_direct_absorption_percent": 1.3}, "ground_state": {"method": "r²SCAN+rVV10", "program": "dft", "energy_above_hull_meV_per_atom": 187, "magnetic_order": "none"}, "notes_on_the_results": {"notes": ["Every transition is moved up by 0.66 eV, which makes the least direct gap 3.48 eV, as in HSE06. The band gap in HSE06 is 3.41 eV, and without phonons nothing is absorbed between the two.", "The transition across r²SCAN+rVV10's least direct gap, at a point near k = (0.05, 0.04, −0.15), is weak: its Kane energy 2|p|²/m is 0.13 eV, as a mean over polarisations. The first transition at that point whose mean Kane energy is 1 eV or more lies 0.82 eV higher.", "Some polarisation reaches 1 per μm at 3.48 eV, and at 3.96 eV all of them do, a spread of 0.48 eV. The first polarisation lies at 43° from b and the last at 12° from c, 86° apart.", "Up to 10 eV, the mean ε₂, smoothed by 0.1 eV, has peaks of 7.2 at 4.4 eV, 3.5 at 5.7 eV and 2.0 at 8.8 eV.", "The remaining notes are on the crystal's structure and ground state.", "Its volume ends 5% smaller than in the measured structure from which it began. The calculation leaves out thermal and zero-point expansion."]}, "run_times": {"this_property": ["HSE06 single point with band energies (70 atoms, 18 k-points, bands at 8 k-points): 82 s on 32 vCPUs (Intel Xeon).", "r²SCAN+rVV10 single point with independent-particle optics (70 atoms, 36 k-points, 264 bands, k·p interpolation between the k-points): 57 s on 16 vCPUs (Intel Xeon).", "r²SCAN+rVV10 single point with independent-particle optics (70 atoms, 36 k-points, 1 k-point for the optics, 97 empty bands): 46 s on 16 vCPUs (Intel Xeon).", "Together these used 71 vCPU-minutes."]}}